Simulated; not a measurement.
{"material": "amorphous Zr₈₅Ti₁₅ oxide", "family": "optical oxide films and glasses", "design": {"base": "Zr", "second": "Ti", "second_percent": 15, "third": null, "third_percent": 0, "fourth": null, "fourth_percent": 0}, "nominal_atomic_percent": {"O": 66.67, "Ti": 5.0, "Zr": 28.33}, "method": "One cell of this glass, which learned potentials quenched from the melt and DFT then relaxed. One cell's values scatter about the glass's. Springs kept the hot anions from pairing. So fast a quench leaves more disorder than a real glass has, and the composition may really crystallise or unmix. VASP then calculated the cells in r²SCAN+rVV10 at one k-point, without spin. A cell counts as relaxed if no force is over 0.15 eV/Å. A learned potential proposes how the ions follow a strain or a field, and directions in which it slides are pinned. That can leave one cell's modulus a fifth too high. The moduli are Voigt's averages, an upper bound. Neighbours are counted within 1.32 times the cation's usual distance to its three nearest anions, and their means are over the cations. The mean bond length averages each kind of bond's median. The formation energy is from the elements' crystals and molecules, whose runs had their own cutoff and k-meshes, with no correction. The electrons' responses are plain r²SCAN's. The spectrum is of independent electrons on a finer mesh, with the empty bands raised by HSE06's shift. Tauc's line is fitted where α is 30,000 to 200,000 per cm, and no gap is given where it ends well below the cells' lowest transitions. The index is at 633 nm, from ε∞ in a finite field, with that spectrum's dispersion.", "check_against_measurements": {"summary": "Against measurements on dense films and bulk glasses of oxides and oxynitrides, this method's mean error, and its root-mean-square error in a change, were: density 1% low and 5% (45 cases); Young's modulus 18% low and 21% (29 cases); index 1% high and 3% (34 cases); dielectric constant κ 3% low and 37% (76 cases); Tauc gap 13% low and 23% (31 cases, and 1 with no value). Over amorphous materials of all sorts, they were 1% high and 2% for 50 bond lengths, and 1% high and 13% for 53 coordination numbers. No formation energy or thermal conductivity was compared.", "properties": {"density": {"bar": "met", "least_change_taken_as_resolved": "12%"}, "Young's modulus": {"bar": "missed, with an error in a change of 21% (23% among films), against a bar of 11% and 64% for predicting no change", "least_change_taken_as_resolved": "26%"}, "refractive index": {"bar": "missed, with an error in a change of 4.1% among films, against a bar of 3.5% and 19% for predicting no change", "least_change_taken_as_resolved": "7%"}, "dielectric constant κ": {"bar": "missed, with an error in a change of 37% (45% among films), against a bar of 15% and 90% for predicting no change", "least_change_taken_as_resolved": "57%"}, "Tauc gap": {"bar": "missed, with an error in a change of 23%, against a bar of 9% and 39% for predicting no change", "least_change_taken_as_resolved": "26%"}, "mean bond length": {"bar": "missed, with an error in a change of 2.7% among films, against a bar of 2% and 22% for predicting no change", "least_change_taken_as_resolved": "4%"}, "mean coordination number": {"bar": "missed, with an error in a change of 13% (15% among films), against a bar of 10% and 69% for predicting no change", "least_change_taken_as_resolved": "17%"}}}, "known_limit": "In the comparison with measurements, five of nine films with much La or Zr had a calculated κ of 1.6 to 1.8 times the measured one, though two of LaLuO₃ had a third too little. So a rise in κ that comes from adding either may not be real.", "atoms_in_the_cell": {"O": 66, "Ti": 5, "Zr": 28}, "density_g_per_cm3": 5.298, "youngs_modulus_gpa": 144.036, "mean_coordination": 6.455, "mean_bond_length_angstrom": 2.11, "formation_energy_ev_per_atom": -3.61, "bulk_modulus_gpa": 123.133, "shear_modulus_gpa": 55.185, "failures": [], "structure_from_the_learned_potential": {"cubic_cell_side_angstrom": 10.656, "positions_angstrom": {"O": [[6.04, 0.787, 10.081], [6.034, 6.225, 3.641], [7.208, 6.513, 1.209], [4.223, 3.261, 1.991], [1.073, 2.534, 8.167], [2.712, 9.526, 1.333], [7.444, 0.729, 4.689], [0.934, 1.669, 0.234], [3.236, 8.296, 9.397], [0.886, 6.766, 3.684], [4.65, 9.326, 6.685], [6.059, 3.383, 10.448], [3.261, 5.935, 4.716], [8.583, 6.557, 9.723], [0.208, 7.505, 0.427], [8.892, 3.655, 3.624], [0.778, 6.156, 8.318], [2.377, 4.789, 2.204], [4.541, 3.783, 4.855], [2.165, 4.447, 6.781], [5.029, 1.091, 5.942], [5.118, 1.182, 3.278], [10.092, 1.158, 2.692], [1.224, 9.901, 9.98], [8.374, 6.305, 4.484], [7.925, 9.046, 10.328], [9.545, 6.262, 2.225], [9.642, 9.551, 4.976], [2.344, 1.807, 5.764], [7.755, 1.278, 1.715], [0.947, 3.946, 4.616], [9.482, 10.624, 7.796], [8.133, 4.41, 8.496], [8.356, 4.089, 0.878], [3.715, 0.542, 8.657], [0.315, 4.318, 10.46], [7.283, 3.567, 5.876], [7.699, 6.998, 7.167], [9.163, 2.105, 9.29], [5.233, 6.575, 6.292], [2.903, 9.865, 4.822], [4.863, 3.274, 7.61], [3.079, 3.373, 10.083], [5.425, 8.236, 10.441], [10.15, 9.163, 2.333], [7.28, 1.316, 7.541], [6.764, 8.657, 5.141], [10.115, 4.481, 6.804], [2.225, 7.53, 6.407], [10.292, 7.245, 5.975], [4.381, 8.395, 3.419], [6.939, 9.512, 8.093], [3.547, 5.52, 8.489], [2.076, 1.045, 2.556], [1.253, 10.231, 7.266], [5.283, 9.935, 1.583], [7.759, 8.705, 2.561], [4.527, 6.328, 1.47], [10.088, 2.106, 5.696], [9.635, 0.268, 0.078], [6.386, 3.599, 2.917], [10.152, 8.242, 8.263], [0.321, 3.421, 2.066], [5.992, 5.939, 9.401], [3.904, 1.267, 0.592], [2.139, 6.131, 10.525]], "Ti": [[6.878, 6.942, 5.442], [10.359, 2.813, 3.812], [1.077, 2.905, 6.257], [7.327, 4.768, 10.086], [10.376, 9.326, 6.777]], "Zr": [[0.342, 0.784, 8.985], [1.25, 7.851, 9.402], [8.917, 7.813, 0.916], [9.463, 6.113, 7.776], [9.596, 2.407, 0.766], [1.263, 5.955, 5.52], [5.788, 1.893, 1.472], [4.185, 4.842, 6.616], [6.053, 2.484, 4.722], [4.112, 9.972, 10.427], [6.994, 7.734, 9.048], [1.74, 4.468, 8.968], [2.384, 2.778, 1.363], [4.124, 6.557, 10.123], [7.743, 5.165, 2.788], [7.895, 0.284, 9.346], [8.508, 10.591, 3.175], [6.457, 10.38, 6.329], [4.657, 2.316, 9.275], [5.79, 7.941, 2.019], [0.731, 5.571, 1.386], [3.224, 0.215, 6.614], [8.602, 2.873, 7.129], [0.823, 10.46, 1.343], [9.823, 7.695, 3.979], [3.82, 7.971, 5.366], [3.695, 10.395, 2.983], [4.284, 4.969, 3.091]]}}, "structure_relaxed_by_dft": {"cubic_cell_side_angstrom": 10.646, "positions_angstrom": {"O": [[6.046, 0.83, 10.058], [6.019, 6.186, 3.629], [7.186, 6.509, 1.182], [4.21, 3.24, 2.039], [1.044, 2.526, 8.155], [2.695, 9.439, 1.404], [7.454, 0.73, 4.68], [0.907, 1.678, 0.24], [3.234, 8.24, 9.31], [0.855, 6.768, 3.718], [4.671, 9.315, 6.67], [6.026, 3.401, 10.478], [3.228, 5.947, 4.738], [8.574, 6.587, 9.715], [0.229, 7.602, 0.42], [8.901, 3.658, 3.612], [0.8, 6.177, 8.257], [2.364, 4.815, 2.188], [4.573, 3.808, 4.851], [2.163, 4.429, 6.773], [5.044, 1.091, 5.932], [5.134, 1.154, 3.277], [10.092, 1.159, 2.664], [1.455, 9.964, 9.977], [8.361, 6.263, 4.467], [7.808, 9.042, 10.374], [9.524, 6.286, 2.197], [9.651, 9.569, 4.97], [2.355, 1.807, 5.743], [7.773, 1.236, 1.642], [0.948, 3.957, 4.612], [9.499, 0.026, 7.762], [8.125, 4.392, 8.514], [8.358, 4.096, 0.878], [3.71, 0.543, 8.637], [0.273, 4.349, 10.43], [7.309, 3.543, 5.887], [7.672, 6.938, 7.171], [9.141, 2.074, 9.353], [5.22, 6.579, 6.287], [2.89, 9.845, 4.829], [4.869, 3.257, 7.607], [3.064, 3.397, 10.083], [5.359, 8.218, 10.422], [10.125, 9.167, 2.361], [7.284, 1.305, 7.552], [6.847, 8.623, 5.171], [10.126, 4.469, 6.836], [2.175, 7.585, 6.405], [10.226, 7.24, 5.992], [4.439, 8.413, 3.447], [7.004, 9.479, 8.059], [3.528, 5.497, 8.473], [2.078, 1.034, 2.548], [1.271, 10.22, 7.28], [5.243, 9.946, 1.537], [7.738, 8.697, 2.57], [4.505, 6.329, 1.477], [10.087, 2.108, 5.671], [9.712, 0.11, 0.028], [6.435, 3.527, 2.891], [10.14, 8.286, 8.272], [0.325, 3.443, 2.052], [5.975, 5.918, 9.373], [3.866, 1.267, 0.572], [2.104, 6.141, 10.491]], "Ti": [[6.874, 6.901, 5.434], [10.365, 2.818, 3.797], [1.082, 2.899, 6.236], [7.306, 4.762, 10.093], [10.365, 9.361, 6.759]], "Zr": [[0.385, 0.769, 8.988], [1.252, 7.868, 9.351], [8.92, 7.85, 0.91], [9.441, 6.115, 7.789], [9.574, 2.393, 0.777], [1.231, 5.974, 5.571], [5.78, 1.851, 1.459], [4.191, 4.83, 6.623], [6.067, 2.483, 4.705], [3.974, 9.939, 10.404], [6.953, 7.727, 9.047], [1.709, 4.461, 8.951], [2.38, 2.777, 1.365], [4.106, 6.518, 10.117], [7.721, 5.148, 2.757], [7.889, 0.255, 9.363], [8.513, 10.581, 3.166], [6.488, 10.37, 6.317], [4.648, 2.308, 9.278], [5.78, 7.952, 1.981], [0.716, 5.589, 1.367], [3.241, 0.22, 6.603], [8.613, 2.851, 7.153], [0.832, 10.421, 1.339], [9.781, 7.687, 3.988], [3.801, 7.963, 5.367], [3.692, 10.381, 2.997], [4.23, 4.983, 3.098]]}}, "run_times": ["melt and quench on the learned potential PET-MAD-S 1.6 (with VASP's single points, to correct its pressure), 6 runs (99 atoms): 7,423 to 11,488 s each on 4 vCPUs (AMD EPYC).", "r²SCAN+rVV10 relaxation in VASP, 6 runs (99 atoms): 463 to 1,003 s each on 16 vCPUs (AMD EPYC, Intel Xeon).", "r²SCAN response to a field in VASP, 4 runs (99 atoms): 1,675 to 2,412 s each on 16 vCPUs (AMD EPYC, Intel Xeon).", "r²SCAN+rVV10 force constants in VASP, 4 runs (99 atoms): 513 to 1,324 s each on 16 vCPUs (AMD EPYC, Intel Xeon).", "r²SCAN+rVV10 elastic constants in VASP, 6 runs (99 atoms): 853 to 1,987 s each on 16 vCPUs (AMD EPYC, Intel Xeon).", "HSE06 levels in VASP, 4 runs (99 atoms): 273 to 326 s each on 16 vCPUs (AMD EPYC).", "r²SCAN optical spectrum in VASP, 4 runs (99 atoms): 637 to 1,588 s each on 16 vCPUs (AMD EPYC, Intel Xeon)."]}